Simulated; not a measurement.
{"formula": "Ca5Y3Mn3Ti5O24", "space_group": "P1", "property": "band gap", "method": {"name": "HSE06, without phonons or spin–orbit coupling", "program": "dft", "known_error": "In our tests on 44 magnetic insulators of 3d metals, HSE06 missed the measured gap, mostly an edge of absorption, by 0.7 eV on average, and was usually too wide."}, "notes": ["The least direct gap is taken within one spin.", "HSE06's band edges were sought on its k-mesh, at points where the ground state's bands lie at or near their edges, and where its own levels pointed to a narrower gap. So a place that symmetry doesn't fix is usually taken from those bands, and is only rough.", "Coordinates of k are in the reciprocal axes of the conventional cell.", "The remaining notes are on the crystal's structure and ground state.", "r²SCAN+U can choose the wrong magnetic order, or give one to a crystal that really has none."], "caution": "The crystal's structure or ground state is in some doubt; see the notes after the results.", "structure": {"cell": {"a": 5.338, "b": 5.558, "c": 15.143, "alpha": 90.11, "beta": 90.16, "gamma": 90.49}, "sites": [["Ca", "1a", 0, 0, 0], ["Ca", "1a", -0.008, 0.9932, 0.4957], ["Ca", "1a", 0.472, 0.4981, 0.4964], ["Ca", "1a", 0.4905, 0.3997, 0.7446], ["Ca", "1a", 0.9737, 0.8977, 0.7438], ["Y", "1a", 0.471, 0.5107, 0.0009], ["Y", "1a", 0.5006, 0.3722, 0.2461], ["Y", "1a", 0.9655, 0.8727, 0.2466], ["Mn", "1a", 0.4761, 0.938, 0.372], ["Mn", "1a", 0.4827, 0.9428, 0.1223], ["Mn", "1a", 0.9875, 0.4383, 0.1215], ["Ti", "1a", 0.4898, 0.9593, 0.8725], ["Ti", "1a", 0.4823, 0.9516, 0.6191], ["Ti", "1a", 0.9772, 0.4537, 0.8719], ["Ti", "1a", 0.9912, 0.4386, 0.3724], ["Ti", "1a", 0.9786, 0.4494, 0.6207], ["O", "1a", 0.063, 0.4648, 0.7474], ["O", "1a", 0.0914, 0.473, 0.2461], ["O", "1a", 0.1711, 0.7448, 0.3921], ["O", "1a", 0.1897, 0.7325, 0.601], ["O", "1a", 0.1969, 0.7276, 0.8971], ["O", "1a", 0.1999, 0.7492, 0.0975], ["O", "1a", 0.275, 0.2327, 0.6009], ["O", "1a", 0.2815, 0.2615, 0.3918], ["O", "1a", 0.2855, 0.2596, 0.0987], ["O", "1a", 0.29, 0.2404, 0.8976], ["O", "1a", 0.3787, 0.971, 0.2501], ["O", "1a", 0.4033, 0.9647, 0.7476], ["O", "1a", 0.5626, 0.9176, 0.4958], ["O", "1a", 0.5778, 0.9112, 0.9943], ["O", "1a", 0.6931, 0.6528, 0.6422], ["O", "1a", 0.6917, 0.6459, 0.8513], ["O", "1a", 0.695, 0.6258, 0.1464], ["O", "1a", 0.6966, 0.6308, 0.3395], ["O", "1a", 0.7731, 0.1528, 0.6424], ["O", "1a", 0.7744, 0.1283, 0.1514], ["O", "1a", 0.7834, 0.1473, 0.8491], ["O", "1a", 0.7853, 0.1434, 0.3438], ["O", "1a", 0.8843, 0.4148, 0.9953], ["O", "1a", 0.8982, 0.4177, 0.4968]], "relaxed_in": "r²SCAN+U (U = 1.7 eV on Mn and 1.4 eV on Ti)", "starting_structure": "a calculated one from the Materials Project"}, "values": {"band_gap_eV": 1.84, "gap_type": "indirect", "valence_top_at": "near k = (0.4, 0.08, −0.5)", "conduction_bottom_at": "zone-boundary point k = (0.5, −0.5, 0)", "least_direct_gap_eV": 2.06, "least_direct_gap_at": "near k = (0.28, 0.19, 0.12)", "sizes_of_the_largest_moments_within_atomic_spheres_μB": {"Mn": 3.33}}, "ground_state": {"method": "r²SCAN+U", "program": "dft", "energy_above_hull_meV_per_atom": 15, "band_gap_eV": 0.61, "magnetic_order": "ferromagnetic", "kind_of_order_is_decided_in_this_method": false}, "notes_on_the_results": {"notes": ["Both edges belong to the majority spin.", "The remaining notes are on the crystal's structure and ground state.", "The magnetic order is undecided, since the lowest states are too close to rank with confidence."]}, "run_times": {"this_property": ["HSE06 single point with band energies (40 atoms, 16 k-points, bands at 8 k-points, spin-polarised): 3.4 min on 16 vCPUs (AMD EPYC)."]}}